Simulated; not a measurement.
{"material": "bilayer RhSe", "family": "van der Waals bilayers", "design": {"layer": "RhSe"}, "joint": "bilayer RhSe", "method": "Two layers in vacuum, at 0 K, with their atoms and lattice relaxed in r²SCAN+rVV10 (PAW, 500 eV, and 700 eV for the lattice). They are also pressed up to 1.2 Å closer and relaxed again, and the lower minimum is kept. Stiffnesses are those between the layers' centres of mass, with each plane of atoms free to move as a whole, and that for shear is the mean of two directions. The parted layers keep the joint's lattice. Where a crystal has two unlike gaps that alternate, only one is calculated. Band gaps are found on a k-mesh, where any spin–orbit shift is r²SCAN's, and any shift to HSE06 is interpolated from a mesh that may be coarser. Energies and forces have no spin–orbit coupling or dipole correction. No other stacking, magnetic order or charge-density wave is sought.", "check_against_measurements": {"summary": "Against the shear modes of few-layer graphene, hBN and 18 stacks of chalcogenides, measured by Raman scattering or pump and probe, the mean shear stiffness was 38% off in a change between two of them, and it met the check's bar only without Bi₂Te₃ (Zhao et al., 2014), which had been set aside beforehand. It was too low in every case, and by 26 to 62% in the tellurides, among them MnBi₂Te₄ (Bartram et al., 2022), the only magnet or ternary, and one crystal's softer direction was threefold off (Froehlicher et al., 2017). Against breathing modes the normal stiffness was too low in 17 of 20 crystals, and most of its error is from Bi₂Te₃ and MnBi₂Te₄, whose measurements others contradict. The gap was 0.15 Å wider on average than 26 bulk crystals' (Crystallography Open Database), or 0.08 Å without the four whose outermost atoms are pnictogens. The work of separation missed its bar, and at 0.19 J/m² off in a change did no better than predicting none.", "properties": {"shear stiffness": {"bar": "met", "least_change_taken_as_resolved": "40%"}, "normal stiffness": {"bar": "missed, with an error in a change of 76% on all 20 crystals, against a bar of 28%, and 104% for predicting no change", "least_change_taken_as_resolved": "80%"}, "gap between the layers": {"bar": "missed, with an error in a change of 0.33 Å, against a bar of 0.15, and 0.64 for predicting no change", "least_change_taken_as_resolved": "0.35 Å"}}, "failed": {"work of separation": "an error in a change of 0.19 J/m², against a bar of 0.10 and 0.19 for predicting no change"}}, "start": "The layers began as they lie in a library's structure of the crystal, which a learned potential had relaxed. The library doesn't list that structure as measured. Their gap began at 2.98 Å. Once relaxed, they were pressed 1.2 Å closer and relaxed again, which led to the same energy, within 0.002 J/m².", "spins": "The calculation has no spin polarisation.", "k_mesh": [14, 14], "values": {"normal_stiffness_GPa_per_nm": 75.2, "breathing_mode_per_cm": 32.6, "breathing_mode_share_of_rigid_motion": 1.0, "shear_stiffness_GPa_per_nm": 40.5, "shear_modes_per_cm": [24.0, 24.0], "gap_between_outermost_nuclei_angstrom": 2.146, "nearest_atoms": "Se–Se", "nearest_distance_angstrom": 3.49, "work_of_separation_J_per_m2": 0.532, "rigid_pull_angstrom_and_J_per_m2": [[-0.355, 0.0706], [-0.175, 0.0147], [0.005, 0.0], [0.185, 0.0123], [0.365, 0.0413], [0.545, 0.0797], [0.725, 0.1224], [0.905, 0.1661], [1.085, 0.2089]], "one_layer_as_it_lies_in_the_joint": {"method": "r²SCAN+rVV10 without spin–orbit coupling", "band_gap_eV": 0}, "bilayer": {"method": "r²SCAN+rVV10 without spin–orbit coupling", "band_gap_eV": 0}}, "structure_before_relaxing": {"lattice_angstrom": [[3.9147, 0.0, 0.0], [0.0, 3.9147, 0.0], [0.0, 0.0, 25.92]], "symbols": ["Rh", "Se", "Rh", "Se", "Rh", "Se", "Rh", "Se"], "positions_angstrom": [[0.0, 0.0, 9.987], [1.957, 0.0, 8.501], [1.957, 1.957, 9.987], [0.0, 1.957, 11.472], [0.0, 0.0, 15.933], [1.957, 0.0, 14.448], [1.957, 1.957, 15.933], [0.0, 1.957, 17.419]], "layer": [0, 0, 0, 0, 1, 1, 1, 1]}, "structure": {"lattice_angstrom": [[3.8969, 0.0, 0.0], [0.0, 3.8969, 0.0], [0.0, 0.0, 22.68]], "symbols": ["Rh", "Se", "Rh", "Se", "Rh", "Se", "Rh", "Se"], "positions_angstrom": [[0.0, 0.0, 8.777], [1.948, 0.0, 7.329], [1.948, 1.948, 8.777], [0.0, 1.948, 10.265], [0.0, 0.0, 13.898], [1.948, 0.0, 12.41], [1.948, 1.948, 13.898], [0.0, 1.948, 15.346]], "layer": [0, 0, 0, 0, 1, 1, 1, 1]}, "run_times": ["r²SCAN+rVV10 relaxation of the lattice in the DFT code, 2 runs (8 atoms): 62 to 106 s each on 16 vCPUs (AMD EPYC).", "r²SCAN+rVV10 relaxation (8 atoms): 6 s on 16 vCPUs (AMD EPYC).", "r²SCAN+rVV10 relaxation, 2 runs (4 atoms): 30 s each on 4 vCPUs (AMD EPYC).", "r²SCAN+rVV10 single points, 6 runs (8 atoms): 21 to 118 s each on 16 vCPUs (AMD EPYC, Intel Xeon).", "r²SCAN+rVV10 band edges, 2 runs (4 to 8 atoms): 13 to 16 s each on 16 vCPUs (AMD EPYC)."]}